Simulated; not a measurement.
{"formula": "RbAgPaTe3", "space_group": "Cmcm", "property": "Bader charges", "method": {"name": "r²SCAN+rVV10, with Bader's analysis of the density", "program": "our DFT code", "known_error": "In our tests on over 100 crystals, our DFT code's and VASP's mean charges of an element differed by 0.01 e in the median, and by about 0.3 e at most, in perchlorates, where our DFT code's match a calculation with all the electrons."}, "notes": ["Sites are numbered by element in the order of the structure's list, and are given only where an element's atoms differ by 0.05 e or more.", "A Bader charge is not an oxidation state: in a salt it's usually smaller, and in an alloy it also counts how the atoms share the space.", "Our own script averages the atoms' charges, and gives any maximum of the density on a bond between two like atoms of a non-metal or metalloid to those atoms.", "The values leave out spin–orbit coupling.", "The remaining notes are on the crystal's structure and ground state.", "Few compounds of Pa have been made, so a missing competing phase is likelier than usual.", "A partly filled 5f shell has several states in r²SCAN, and a calculation can end in one that is up to 0.1 eV per atom above the lowest, with another gap and another ranking of the magnetic orders.", "With moments on an open 5f shell, the gap in r²SCAN+rVV10 was typically one to two thirds of HSE06's in our tests, both without spin–orbit coupling, which may narrow them.", "With spin–orbit coupling a gap in r²SCAN+rVV10 is usually too narrow, so it needn't be nearer the real one than the gap without.", "r²SCAN+rVV10 can choose the wrong magnetic order, or give one to a crystal that really has none."], "caution": "The crystal's structure or ground state is in some doubt; see the notes after the results.", "structure": {"cell": {"a": 4.496, "b": 15.778, "c": 11.599}, "sites": [["Rb", "4c", 0, 0.2489, 0.25], ["Ag", "4c", 0, 0.5374, 0.25], ["Pa", "4a", 0, 0, 0], ["Te", "4c", 0, 0.93, 0.25], ["Te", "8f", 0, 0.3681, 0.5476]], "relaxed_in": "r²SCAN+rVV10", "starting_structure": "a calculated one from the Open Quantum Materials Database"}, "values": {"mean_charges_e": {"Rb": 0.8, "Ag": 0.01, "Pa": 1.91, "Te": -0.91}, "charges_of_unlike_sites_e": {"Te1": -0.85, "Te2": -0.93}, "mean_basin_volumes_Å3": {"Rb": 28.7, "Ag": 22.7, "Pa": 23.1, "Te": 43.7}}, "ground_state": {"method": "r²SCAN+rVV10", "program": "our DFT code", "energy_above_hull_meV_per_atom": 0, "magnetic_order": "antiferromagnetic"}, "notes_on_the_results": {"notes": ["The remaining notes are on the crystal's structure and ground state.", "The ground state's moments on protactinium are the spins alone, without the orbital moments that spin–orbit coupling brings. The real moments on protactinium, and their order, may be quite different, or they may vanish.", "The ground state's band edges weren't searched for again with spin–orbit coupling, so its gap with that may be too wide."]}, "run_times": {"this_property": ["Our DFT code, r²SCAN+rVV10 single point with Bader charges (24 atoms, 60 k-points, spin-polarised): 12 min on 32 vCPUs (Intel Xeon)."]}}